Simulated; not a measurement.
{"formula": "Sc12ZrAl3", "space_group": "P4/mmm", "property": "magnetic moments under pressure", "method": {"name": "r²SCAN, from cells of slightly less and more volume with the shape and atoms relaxed, at 0 K", "program": "dft", "known_error": "In our tests of r²SCAN on three strongly magnetic metals, the net moment's fall with pressure was within 12% of the measured one in two of them, but three times too small in YFe₂, and in 29 crystals whose d ln m/d ln V was 1 or more, another meta-GGA found no magnetic order in half, and typically differed by a factor of two in the rest."}, "notes": ["The remaining notes are on the crystal's structure and ground state.", "r²SCAN can give a metal moments that are too large, or that the real one lacks, and can choose the wrong order."], "caution": "Some of these results are doubtful; see the notes after them.", "structure": {"cell": {"a": 4.478, "c": 17.956}, "sites": [["Sc", "1a", 0, 0, 0], ["Sc", "1b", 0, 0, 0.5], ["Sc", "2g", 0, 0, 0.2574], ["Sc", "4i", 0, 0.5, 0.13], ["Sc", "4i", 0, 0.5, 0.3759], ["Zr", "1c", 0.5, 0.5, 0], ["Al", "1d", 0.5, 0.5, 0.5], ["Al", "2h", 0.5, 0.5, 0.255]], "relaxed_in": "r²SCAN", "starting_structure": "a calculated one from the Alexandria database"}, "values": {"log_moment_slope_with_log_volume": 3.12, "hydrostatic_bulk_modulus_GPa": 63.3}, "ground_state": {"method": "r²SCAN", "program": "dft", "energy_above_hull_meV_per_atom": 52, "magnetic_order": "ferrimagnetic"}, "notes_on_the_results": {"notes": ["With 2% less and more volume (steps of 0.02 in ln V), and the shape and atoms relaxed, in the same magnetic order, the pressure changes by +1.30 and −1.23 GPa, which is a bulk modulus of 63.3 GPa. Each 1% of volume changes a by 0.35% and c by 0.29%.", "The integral of the spin density's size, which is 0.32 μB per atom, changes by −6.66% when squeezed and by +5.80% when stretched, so d ln m/d ln V is 3.12. The net moment changes by −0.264 and +0.153 μB per formula unit.", "Its elastic constants didn't settle whether the structure is mechanically stable, and these results are for it with its symmetry kept."]}, "run_times": {"this_property": ["r²SCAN relaxation in a fixed cell, 5 runs (16 atoms, 256 k-points, spin-polarised): from 44 s (1 step) to 1.9 min (4 steps) on 16 vCPUs (AMD EPYC), summing to 7.0 min."]}}